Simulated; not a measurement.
{"formula": "Ti2NbPd", "space_group": "P4/mmm", "property": "relaxed structure and formation energy", "method": {"name": "r²SCAN", "program": "dft", "known_error": "On alloys and other crystals with few anions or none in our tests, it missed measured formation enthalpies by 0.05 eV per atom and volumes by 1.5% on average. Its competing phases and elements may have used any of our builds. Put on one zero, their energies agreed within 0.13 meV per atom in nine of ten, but about one magnetic run in fifty ended in another state."}, "notes": ["A learned potential took the relaxation's first steps, and DFT finished it. No distortion of lower symmetry was looked for, except any that an order of spins or orbitals brings, so the crystal may be unstable against one.", "The hull is built from a list of measured and predicted phases of these elements, in the same method. Most of those were relaxed by a learned potential and then loosely by DFT, which in a few left the potential's cell as it was.", "In our tests the cohesive energies of 22 transition metals missed by 0.4 eV per atom on average, and a compound carries its elements' errors in proportion.", "The states at the Fermi level are averaged over about 0.1 eV.", "The formation energy is relative to ω-Ti (lower in r²SCAN than its usual form), bcc Nb and fcc Pd (ferromagnetic in r²SCAN, unlike the real metal; the moments lower that metal by about 10 meV per Pd atom)."], "values": {"formation_energy_eV_per_atom": -0.281, "energy_above_hull_meV_per_atom": 59, "cohesive_energy_eV_per_atom": 5.26, "band_gap_eV": 0.0, "states_at_fermi_level_per_eV_per_atom": 0.97, "unenhanced_sommerfeld_coefficient_mJ_per_K2_per_mol_of_atoms": 2.28, "density_g_per_cm3": 7.57, "volume_Å3_per_atom": 16.18, "magnetic_order": "none", "dimensions_of_bonding": 3, "is_polar": false, "nearest_neighbours_Å": {"Ti–Nb": 2.76, "Ti–Pd": 2.76}, "neighbours": {"Ti": "4 Nb at 2.76 Å, 4 Pd at 2.76 Å and 6 Ti (4 at 3.17 and 2 at 3.22 Å)", "Nb": "8 Ti at 2.76 Å, 4 Pd at 3.17 Å and 2 Nb at 3.22 Å", "Pd": "8 Ti at 2.76 Å, 4 Nb at 3.17 Å and 2 Pd at 3.22 Å"}, "lowest_mixture_of_other_formulas": [{"formula": "Ti2Pd", "space_group": "I4/mmm", "share_of_atoms": 0.75, "formation_energy_eV_per_atom": -0.453, "structure_is_from": "the Materials Project"}, {"formula": "Nb", "share_of_atoms": 0.25}], "energy_above_that_mixture_meV_per_atom": 59}, "structure": {"cell": {"a": 4.483, "c": 3.221}, "sites": [["Ti", "2e", 0, 0.5, 0.5], ["Nb", "1a", 0, 0, 0], ["Pd", "1c", 0.5, 0.5, 0]], "relaxed_in": "r²SCAN", "before_relaxation": {"source": "a calculated one from the Alexandria database", "space_group": "P4/mmm", "cell": {"a": 4.491, "c": 3.252}, "sites": [["Ti", "2e", 0, 0.5, 0.5], ["Nb", "1a", 0, 0, 0], ["Pd", "1c", 0.5, 0.5, 0]]}}, "notes_on_the_results": {"notes": ["Another structure of this formula, one from Alexandria in space group P4/mmm too but with its atoms arranged differently, lies 43 meV per atom below the crystal. That structure has a formation energy of −0.324 eV per atom and 16.4 Å³ per atom, and is listed with 4 atoms in its primitive cell. On its own mesh of k-points, that structure's gap is zero in r²SCAN.", "No lower state came from starting with parallel or opposed spins."]}, "run_times": {"relaxation_and_ground_state": ["The learned potential PET-MAD, first guess at the structure, which DFT may not use (4 atoms): 11 s on 4 vCPUs (AMD EPYC).", "r²SCAN single point, 16 runs: from 5 s (4 atoms, 504 k-points, light settings) to 23 s (8 atoms, 252 k-points, spin-polarised, light settings) on 4 vCPUs, summing to 3.1 min.", "r²SCAN relaxation (4 atoms, 512 k-points, 5 steps): 8 s on 4 vCPUs (AMD EPYC).", "r²SCAN relaxation (4 atoms, 3,328 k-points, 5 steps): 7 s on 16 vCPUs (AMD EPYC).", "r²SCAN single point with band energies (4 atoms, 648 k-points, bands at 312 k-points): 8 s on 4 vCPUs (AMD EPYC).", "Together these used 16 vCPU-minutes."]}}